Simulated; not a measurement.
{"formula": "BaSi7N10", "space_group": "Pc", "property": "point defect", "of": {"defect": "Si vacancy", "site": ["Si", "2a", 0.4202, 0.0269, 0.3442]}, "method": {"name": "HSE06 supercell at one k-point, with the atoms held where r²SCAN left them after a search in PBEsol, and corrected for its size", "program": "VASP 6.6.1, with our DFT code for the band gap and the permittivities, and pydefect 0.10.1 for the correction", "known_error": "This sort of defect wasn't checked systematically, but donors' levels deeper than 0.1 eV were 0.3 eV from measured ones on average, and anion vacancies' 0.5 eV; it binds localised holes less deeply than our study in r²SCAN, by up to 2 eV in the widest gaps."}, "notes": ["At a charge of −2 or above, the vacancy's holes can bond the anions around it in many ways. So further starting structures brought those anions together, or moved one towards the empty site. The most promising new structures, if any, were also relaxed in r²SCAN, and count where it finds them clearly lower. A still lower one isn't ruled out.", "The remaining notes are on the crystal's structure and ground state.", "The gap in r²SCAN is typically 20 to 30% too narrow, by our tests."], "caution": "Some of these results are doubtful; see the notes after them.", "values": {"host_band_gap_eV": 5.27, "stable_charges": [3, 2, 1, -2, -3, -4], "further_charges_may_be_stable": true, "transition_levels": [{"charges": "+3/+2", "above_valence_band_eV": 0.54, "below_conduction_band_eV": 4.74}, {"charges": "+2/+1", "above_valence_band_eV": 1.88, "below_conduction_band_eV": 3.39}, {"charges": "+1/-2", "above_valence_band_eV": 2.11, "below_conduction_band_eV": 3.16}, {"charges": "-2/-3", "above_valence_band_eV": 2.29, "below_conduction_band_eV": 2.98}, {"charges": "-3/-4", "above_valence_band_eV": 3.28, "below_conduction_band_eV": 1.99}]}, "structure": {"cell": {"a": 6.873, "b": 6.718, "c": 9.626, "beta": 106.22}, "sites": [["Ba", "2a", 0.0003, 0.0947, 0.0009], ["Si", "2a", 0.1103, 0.3759, 0.3648], ["Si", "2a", 0.2932, 0.3655, 0.6798], ["Si", "2a", 0.4202, 0.0269, 0.3442], ["Si", "2a", 0.476, 0.3713, 0.9851], ["Si", "2a", 0.603, 0.0276, 0.6563], ["Si", "2a", 0.6635, 0.3814, 0.2888], ["Si", "2a", 0.8508, 0.3939, 0.5996], ["N", "2a", 0.0718, 0.3885, 0.5407], ["N", "2a", 0.2154, 0.159, 0.3417], ["N", "2a", 0.2559, 0.4156, 0.8487], ["N", "2a", 0.3913, 0.1324, 0.6963], ["N", "2a", 0.4616, 0.4629, 0.1487], ["N", "2a", 0.5137, 0.1171, 0.0003], ["N", "2a", 0.6379, 0.1307, 0.307], ["N", "2a", 0.6744, 0.4996, 0.9486], ["N", "2a", 0.8009, 0.1678, 0.6546], ["N", "2a", 0.881, 0.4223, 0.2352]], "relaxed_in": "r²SCAN", "starting_structure": "a calculated one from the Materials Project"}, "ground_state": {"method": "r²SCAN", "program": "our DFT code", "energy_above_hull_meV_per_atom": 0, "magnetic_order": "none"}, "notes_on_the_results": {"notes": ["Charges from +4 to −4 were calculated, in a supercell of 72 atoms whose images lie 9.6 Å apart. There, at one mean-value k-point, away from Γ, VASP relaxed 80 defect structures with PBEsol, and then, with r²SCAN, the best at each charge that the defect held. A relaxation stops, often at its first step in the second functional, once it is predicted to gain under 4 meV more in the first or 8 meV in the second, and that gain is counted. One that runs out of steps may have up to 50 meV left. The size correction (after Kumagai and Oba) uses a static permittivity of 10.6 to 13.8 by axis. Of three sites it is on the one that is lowest at a charge of −4, by 0.34 and 0.50 eV in PBEsol. Its other charges were started only there, and on another site its levels may differ. Of the seven sites that Si has, only three were calculated.", "VASP then ran HSE06 on ten of the defect's structures and on the perfect cell, with the atoms held. Those are the states that were stable in r²SCAN or might become so, and the hybrid hasn't tested any other charge. The valence-band top is the perfect cell's highest level, moved by r²SCAN's step from its k-point to the true top, and the gap of 5.3 eV is HSE06's by our DFT code.", "As the Fermi level rises through the gap, the defect's charge goes from +3 to +2, then +1, then −2, then −3, then −4. (+3/+2) lies 0.54 eV above the valence-band top and 4.74 eV below the conduction-band bottom. (+2/+1) lies 1.88 eV above the valence-band top and 3.39 eV below the conduction-band bottom. (+1/−2) lies 2.11 eV above the valence-band top and 3.16 eV below the conduction-band bottom. It takes more than one electron at once (negative U), and there the charge 0 lies 0.04 eV higher and −1 lies 0.49 eV higher. (−2/−3) lies 2.29 eV above the valence-band top and 2.98 eV below the conduction-band bottom. (−3/−4) lies 3.28 eV above the valence-band top and 1.99 eV below the conduction-band bottom.", "Counting from the valence-band top, the study from r²SCAN's energies, in the same gap, has (+4/+3) at 0.13 eV; (+3/+2) at 0.57 eV; (+2/+1) at 1.81 eV; (+1/−2) at 1.99 eV; (−2/−3) unsettled at 2.38 eV; (−3/−4) at 3.44 eV. That study's energy at a charge of −3 isn't plain r²SCAN's, whose self-interaction tends to spread a carrier. The trapped hole's energy is taken from its orbital, as calculated in the same structure without that carrier.", "At a charge of −4, its 4 nearest N (at first 1.66 to 1.78 Å away) move about 0.3 Å outwards. At a charge of −3, with one unpaired electron and 83% of the atoms' spin on one N, its 4 nearest N (at first 1.66 to 1.78 Å away) move about 0.3 Å outwards. At a charge of −2, with two unpaired electrons and 74% of the atoms' spin on two N, its 4 nearest N (at first 1.66 to 1.78 Å away) move about 0.3 Å outwards. At a charge of +1, with one unpaired electron and 48% of the atoms' spin on one Si, one N atom nearby moves 2.0 Å, into the empty site, and then has 3 N at 1.50 to 1.54 Å. At a charge of +2, one N atom nearby moves 2.0 Å, into the empty site, and then has 3 N at 1.50 to 1.55 Å.", "At a charge of 0, HSE06 leaves a force of 1.3 eV/Å, net of any in the perfect cell, on an atom of a localised state that misses being stable by 0.04 eV, so that state might gain up to some tenths of an eV by relaxing. With self-interaction taken out, the study in r²SCAN traps a hole 3.44 eV from the valence-band top, at a charge of −3. Methods can differ by half an eV or more on such a carrier, even on one structure.", "Each charge's spin was chosen at a k-point that splits degenerate levels, and in PBEsol unless another came close there, so a higher one may be the true one. At a charge of +1 and +2 it has in effect become N on Si's site beside a vacancy of N. No barrier to that change was calculated, so a plain vacancy may persist, with other levels. Only the nearest neighbours are listed, so longer bonds may be left out.", "In the study in r²SCAN, the last hole at a charge of +3 is bound hardly more deeply, if at all, than one that traps itself in the perfect crystal, which gains 0.48 eV with its self-interaction avoided. So it may belong or pass to the host, and that charge may not be stable. HSE06 often makes so wide a gap too narrow, by a few tenths of an eV or, in the widest, by over 2 eV, so levels may lie further from one edge or both than is given, and one just inside the true gap may be missed."]}, "run_times": {"this_property": ["Our DFT code, r²SCAN single point (36 atoms, 24 k-points): 26 s on 4 vCPUs (AMD EPYC).", "Our DFT code, HSE06 single point with band energies (36 atoms, 12 k-points, bands at 1 k-point): 98 s on 16 vCPUs (AMD EPYC).", "Our DFT code, r²SCAN single point with band energies (36 atoms, 48 k-points, bands at 4 k-points): 15 s on 16 vCPUs (AMD EPYC).", "Our DFT code, r²SCAN DFPT Γ-point phonons, permittivity and Born charges with their ground state (36 atoms, 24 k-points, further k-points of its own for the field's response): 1.8 min on 16 vCPUs (AMD EPYC).", "pydefect, finite-size charge corrections, 92 runs: 2 to 7 s each on 4 vCPUs, summing to 4.4 min.", "Its runs, timed or not, include those on the perfect crystal, and the semilocal search for the defect's structures."]}}